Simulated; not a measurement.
{"material": "amorphous SiO₂/largely crystalline HfO₂ with an oxide layer of 75% Sm and 25% Ga", "family": "dipole layers between amorphous silica and largely crystalline hafnia", "design": {"dopant": "Sm", "codopant": "Ga", "share": 25}, "added_cations_1e14_per_cm2": {"Ga": 1.81, "Sm": 5.44}, "method": "Learned potentials made this structure. NEP89 quenched the two films, and PET-MAD relaxed them, and then, with every mass set to 25 u, melted the middle of the stack at 5000 K, held it at 3200 K for 4.5 ps, cooled it to 1400 K in 9 ps and then to 100 K, and relaxed it. r²SCAN in our DFT code at 500 eV (PAW, Γ point, dipole correction) then relaxed it for up to 12 steps, towards 0.12 eV/Å. Atoms tagged 0 stayed where the potentials put them, and those tagged 2 moved as one body. The undoped stacks' and crystalline oxides' values were calculated beforehand in our DFT code, with the same PAW files. A threshold shift is the vacuum step of a blank, which is the same stack with a layer of HfO₂, less this stack's. The learned potential is poor for open 4f shells, so it melted Y in place of Sm, and only the DFT relaxation tells the two apart. There Sm is trivalent, with its 4f electrons held in the core, so their levels are left out of the gap.", "check_against_measurements": "This method missed its check: for six elements, differences between mean shifts were 0.32 V off, where 0.25 was allowed and predicting no change gives 0.44. That supports a large change's direction, and not its size. The other quantities are unchecked. No measured shift was compared for Ga. No measured shift was compared for Sm.", "limits": "There is no silicon channel, gate metal or fixed charge, and the layer was put at the interface by hand. The potentials have no explicit long-range electrostatics. PET-MAD's energies favour large dipoles more than r²SCAN's do, so it probably exaggerates differences between layers. The slab's free faces can set its gap. The melt's height is fixed by an assumed volume for each oxide, which the added thickness mostly repeats.", "note": "This is one small glass. Its step scatters from glass to glass by 0.6 to 1.2 V, depending on the layer, so only the mean of many is a prediction. A state's shares are as our DFT code divides it among the atoms, and another division would give other shares.", "caution": "Some of these results are doubtful; see the notes after them.", "zero_of_the_shifts": "The blank only adds HfO₂ to HfO₂, which should shift nothing, yet its vacuum step lies 0.26 ± 0.05 V from that of the stack with no layer, for an unknown cause. So the zero of these shifts is unsure by about that much, and those from the blank were mostly more negative than the measured ones.", "threshold_shift_of_all_cells_V": {"mean": -0.354, "standard_error": 0.072, "cells": 126, "mean_from_the_stack_with_no_layer": -0.102}, "r2SCAN": {"vacuum_step_hafnia_less_silica_eV": -1.292, "slab_gap_eV": 4.225, "highest_filled_state_shares": {"O": 0.95, "Si": 0.04, "Hf": 0.0, "Ga": 0.0, "Sm": 0.01}, "lowest_empty_state_shares": {"O": 0.41, "Si": 0.0, "Hf": 0.59, "Ga": 0.0, "Sm": 0.0}, "threshold_shift_V": -0.33, "largest_force_left_eV_per_angstrom": 0.11, "dopants": {"Ga": {"effective_coordination_number": 3.97, "oxygen_bond_angstrom": 1.838, "share_of_its_oxygens_on_Si": 0.14, "share_of_its_oxygens_on_Hf": 0.57}, "Sm": {"effective_coordination_number": 5.11, "oxygen_bond_angstrom": 2.338, "share_of_its_oxygens_on_Si": 0.39, "share_of_its_oxygens_on_Hf": 0.64}}, "Si_O_Si_bridges": 43, "oxygens_on_one_Si": 10, "O_O_bonds": 0}, "structure_from_the_learned_potentials": {"cell_angstrom": [10.5, 10.5, 29.0], "elements": "O Si O Si O O O Si Si Si Si O O O O O O O Si O O O O O O O O Si Si O O O Si Si Si Si O O O O O Si O Si Si O O Si O O O Si Si Si O O Si O O O O O O O O O O Si Si O O Si O O O O Hf O Hf O Hf O O O O O O O Hf O O O O Hf O Hf Hf Hf Hf Hf O O O O O O O O Hf Hf O O O O O O O O Hf Hf O O Hf O Hf O O Hf O Hf O Hf O O Hf O Hf O Hf Hf O Hf O O O Ga Sm O O O O O Sm Sm O O Sm O O O Sm Ga Sm O", "tags": "11100011011101111000110011011101001011001111000111100000000100000100000112211211111112122112122122112222121111211122211212222222211211212212112211111111111111111111", "positions_angstrom": [[8.64, 5.053, 12.244], [3.259, 1.929, 12.041], [6.688, 2.333, 10.116], [8.991, 2.382, 6.36], [5.299, 9.043, 7.259], [9.316, 6.219, 5.274], [0.466, 2.813, 20.1], [9.308, 10.155, 10.85], [4.609, 7.704, 7.842], [4.893, 6.934, 13.002], [6.378, 2.455, 11.699], [1.995, 10.085, 10.381], [9.418, 9.768, 7.621], [10.486, 0.459, 11.691], [7.258, 5.448, 10.005], [3.813, 6.972, 11.812], [4.088, 5.292, 9.724], [3.86, 3.095, 8.147], [1.38, 1.75, 6.718], [6.755, 5.609, 5.266], [4.311, 5.942, 14.165], [4.471, 7.802, 9.443], [10.026, 8.776, 5.272], [5.055, 3.831, 6.007], [6.145, 4.07, 12.052], [8.768, 0.82, 9.854], [8.08, 2.36, 7.713], [3.527, 6.756, 10.243], [0.904, 5.575, 10.098], [1.055, 8.986, 12.961], [10.437, 7.407, 7.471], [7.551, 1.886, 12.637], [5.292, 5.45, 5.94], [2.692, 6.386, 6.291], [2.599, 0.783, 9.419], [8.342, 5.941, 8.899], [6.41, 6.573, 12.367], [9.888, 5.692, 9.487], [0.071, 2.704, 6.632], [8.96, 0.892, 5.655], [1.718, 4.268, 9.5], [0.494, 8.976, 14.538], [1.96, 6.844, 9.825], [1.411, 10.208, 11.932], [9.948, 10.167, 6.123], [8.339, 5.241, 7.458], [8.464, 3.611, 5.44], [7.579, 1.48, 9.013], [8.266, 9.492, 11.854], [2.552, 0.607, 12.675], [4.91, 1.903, 12.242], [4.161, 2.634, 6.625], [5.199, 0.071, 7.774], [8.218, 5.172, 5.84], [0.951, 0.298, 6.12], [2.693, 2.35, 5.953], [10.4, 7.28, 5.84], [2.547, 5.174, 7.384], [3.906, 0.121, 8.752], [10.024, 8.965, 9.934], [8.208, 7.57, 8.74], [5.4, 6.366, 7.307], [3.919, 6.022, 5.256], [6.625, 0.3, 8.481], [1.715, 1.569, 8.282], [2.991, 1.967, 10.462], [4.995, 1.237, 6.648], [9.597, 8.398, 8.471], [3.162, 4.442, 8.711], [3.12, 7.67, 7.185], [1.366, 6.71, 5.439], [7.217, 5.293, 11.639], [5.97, 2.389, 15.018], [1.951, 9.744, 23.739], [1.952, 6.246, 23.744], [0.814, 4.958, 14.734], [4.659, 0.893, 19.331], [1.949, 2.744, 23.74], [6.096, 0.789, 16.321], [0.617, 6.362, 20.029], [1.206, 1.093, 19.433], [9.009, 3.59, 14.523], [0.658, 9.808, 20.157], [5.987, 6.363, 20.1], [10.494, 2.828, 16.98], [4.356, 4.496, 21.73], [5.952, 2.504, 20.13], [9.605, 4.502, 21.729], [3.102, 7.995, 23.315], [7.148, 7.009, 15.343], [9.566, 1.056, 18.762], [9.609, 7.994, 21.73], [6.734, 0.727, 18.242], [3.098, 0.994, 23.312], [6.876, 0.997, 21.927], [10.249, 8.202, 19.328], [0.516, 9.744, 22.21], [5.766, 6.246, 22.214], [3.358, 3.435, 17.728], [5.47, 8.115, 15.907], [9.602, 1.001, 21.727], [1.631, 4.496, 21.925], [9.642, 9.748, 23.678], [9.64, 2.749, 23.68], [4.662, 4.664, 18.475], [9.644, 6.246, 23.686], [4.608, 1.814, 17.461], [6.644, 8.098, 17.607], [8.624, 7.42, 16.668], [9.947, 0.815, 16.723], [6.88, 4.497, 21.924], [7.996, 4.077, 18.828], [1.402, 0.463, 17.49], [0.19, 10.49, 15.037], [4.352, 0.996, 21.73], [7.203, 6.246, 23.743], [4.393, 9.747, 23.688], [9.646, 5.703, 16.91], [7.942, 0.762, 19.826], [8.347, 0.996, 23.312], [4.453, 9.885, 16.326], [4.393, 6.244, 23.683], [8.352, 7.995, 23.314], [1.636, 7.995, 21.924], [3.098, 4.494, 23.314], [7.2, 2.748, 23.741], [6.883, 7.994, 21.926], [5.762, 2.747, 22.214], [7.202, 9.745, 23.74], [6.955, 8.071, 19.546], [1.542, 7.99, 18.278], [5.764, 9.745, 22.215], [5.93, 9.845, 20.136], [9.635, 9.025, 17.426], [0.513, 2.746, 22.211], [8.609, 7.014, 18.908], [8.35, 4.496, 23.313], [1.627, 0.995, 21.923], [2.643, 9.32, 17.176], [0.515, 6.247, 22.214], [2.966, 2.152, 19.356], [6.31, 4.41, 19.582], [4.358, 8.002, 21.733], [4.39, 2.746, 23.682], [8.157, 1.268, 15.89], [10.057, 4.223, 15.883], [7.615, 8.456, 13.578], [5.222, 8.297, 13.779], [3.799, 7.388, 17.013], [1.697, 8.314, 15.454], [1.976, 5.002, 17.941], [9.586, 8.109, 14.737], [0.023, 4.106, 12.898], [2.39, 6.028, 15.72], [6.774, 9.65, 15.313], [0.87, 5.479, 11.676], [10.101, 4.554, 19.016], [8.462, 9.4, 19.93], [3.38, 3.984, 15.831], [2.734, 3.197, 12.869], [2.813, 6.535, 19.172], [7.747, 2.329, 14.41], [4.502, 3.733, 14.041], [3.364, 9.961, 18.961]]}, "structure_after_r2SCAN": {"cell_angstrom": [10.5, 10.5, 29.0], "elements": "O Si O Si O O O Si Si Si Si O O O O O O O Si O O O O O O O O Si Si O O O Si Si Si Si O O O O O Si O Si Si O O Si O O O Si Si Si O O Si O O O O O O O O O O Si Si O O Si O O O O Hf O Hf O Hf O O O O O O O Hf O O O O Hf O Hf Hf Hf Hf Hf O O O O O O O O Hf Hf O O O O O O O O Hf Hf O O Hf O Hf O O Hf O Hf O Hf O O Hf O Hf O Hf Hf O Hf O O O Ga Sm O O O O O Sm Sm O O Sm O O O Sm Ga Sm O", "tags": "11100011011101111000110011011101001011001111000111100000000100000100000112211211111112122112122122112222121111211122211212222222211211212212112211111111111111111111", "positions_angstrom": [[8.679, 5.077, 12.201], [3.362, 1.834, 12.0], [6.739, 2.32, 10.076], [8.991, 2.382, 6.36], [5.299, 9.043, 7.259], [9.316, 6.219, 5.274], [0.868, 2.658, 20.018], [9.374, 10.184, 10.81], [4.609, 7.704, 7.842], [4.936, 6.904, 12.995], [6.467, 2.39, 11.66], [2.003, 10.048, 10.315], [9.418, 9.768, 7.621], [10.565, 0.449, 11.678], [7.258, 5.402, 9.968], [3.836, 7.007, 11.819], [4.087, 5.291, 9.733], [3.86, 3.095, 8.147], [1.38, 1.75, 6.718], [6.755, 5.609, 5.266], [4.391, 5.912, 14.159], [4.49, 7.798, 9.441], [10.026, 8.776, 5.272], [5.055, 3.831, 6.007], [6.212, 3.992, 12.014], [8.853, 0.849, 9.802], [8.08, 2.36, 7.713], [3.543, 6.763, 10.253], [0.915, 5.623, 10.092], [1.155, 8.899, 12.861], [10.437, 7.407, 7.471], [7.698, 1.863, 12.54], [5.292, 5.45, 5.94], [2.692, 6.386, 6.291], [2.599, 0.771, 9.398], [8.342, 5.941, 8.899], [6.41, 6.497, 12.296], [9.897, 5.711, 9.476], [0.071, 2.704, 6.632], [8.96, 0.892, 5.655], [1.717, 4.288, 9.517], [0.719, 8.922, 14.468], [1.985, 6.87, 9.805], [1.483, 10.155, 11.877], [9.948, 10.167, 6.123], [8.339, 5.241, 7.458], [8.464, 3.611, 5.44], [7.611, 1.46, 8.991], [8.3, 9.536, 11.775], [2.666, 0.499, 12.614], [5.014, 1.784, 12.172], [4.161, 2.634, 6.625], [5.199, 0.071, 7.774], [8.218, 5.172, 5.84], [0.951, 0.298, 6.12], [2.693, 2.35, 5.953], [10.4, 7.28, 5.84], [2.547, 5.174, 7.384], [3.906, 0.121, 8.752], [10.066, 8.964, 9.915], [8.208, 7.57, 8.74], [5.4, 6.366, 7.307], [3.919, 6.022, 5.256], [6.625, 0.3, 8.481], [1.715, 1.569, 8.282], [3.008, 1.938, 10.444], [4.995, 1.237, 6.648], [9.597, 8.398, 8.471], [3.162, 4.442, 8.711], [3.12, 7.67, 7.185], [1.366, 6.71, 5.439], [7.245, 5.233, 11.598], [6.17, 2.218, 14.945], [2.348, 9.625, 23.642], [2.349, 6.127, 23.646], [1.022, 4.728, 14.554], [5.017, 0.774, 19.249], [2.346, 2.624, 23.643], [6.406, 0.646, 16.246], [0.989, 6.309, 19.98], [1.603, 0.941, 19.337], [9.101, 3.566, 14.443], [1.03, 9.67, 20.063], [6.34, 6.252, 20.009], [10.718, 2.747, 16.862], [4.753, 4.377, 21.633], [6.367, 2.375, 20.03], [10.002, 4.382, 21.632], [3.499, 7.876, 23.218], [7.408, 6.82, 15.346], [9.918, 0.958, 18.694], [10.006, 7.875, 21.633], [7.082, 0.586, 18.157], [3.495, 0.875, 23.215], [7.274, 0.878, 21.829], [10.598, 8.099, 19.224], [0.913, 9.625, 22.113], [6.164, 6.126, 22.117], [3.692, 3.337, 17.719], [5.756, 7.964, 15.885], [9.999, 0.881, 21.63], [2.028, 4.377, 21.828], [10.039, 9.629, 23.581], [10.037, 2.629, 23.582], [5.019, 4.592, 18.378], [10.041, 6.127, 23.588], [4.958, 1.724, 17.409], [6.964, 8.021, 17.561], [8.937, 7.337, 16.587], [10.223, 0.742, 16.651], [7.278, 4.378, 21.827], [8.296, 4.041, 18.619], [1.718, 0.401, 17.36], [0.391, 10.436, 14.924], [4.749, 0.876, 21.632], [7.6, 6.126, 23.646], [4.79, 9.628, 23.59], [10.161, 5.702, 16.734], [8.294, 0.653, 19.735], [8.745, 0.877, 23.214], [4.769, 9.774, 16.302], [4.79, 6.124, 23.586], [8.749, 7.876, 23.217], [2.033, 7.876, 21.827], [3.495, 4.374, 23.217], [7.597, 2.629, 23.644], [7.28, 7.875, 21.828], [6.16, 2.628, 22.116], [7.599, 9.625, 23.643], [7.331, 7.956, 19.468], [1.846, 7.849, 18.123], [6.161, 9.626, 22.118], [6.264, 9.703, 20.038], [9.932, 8.955, 17.338], [0.91, 2.627, 22.114], [8.974, 6.896, 18.79], [8.747, 4.377, 23.216], [2.024, 0.876, 21.826], [2.948, 9.241, 17.086], [0.912, 6.128, 22.117], [3.347, 2.044, 19.329], [6.659, 4.299, 19.465], [4.755, 7.882, 21.636], [4.787, 2.626, 23.585], [8.432, 1.175, 15.793], [10.247, 4.108, 15.743], [7.836, 8.243, 13.451], [5.398, 8.223, 13.785], [4.102, 7.315, 17.019], [1.97, 8.335, 15.361], [2.305, 4.868, 18.029], [9.864, 7.991, 14.702], [0.152, 3.895, 12.701], [2.353, 5.948, 15.842], [7.09, 9.477, 15.267], [0.877, 5.568, 11.673], [10.498, 4.457, 18.935], [8.82, 9.295, 19.853], [3.506, 3.883, 15.855], [2.828, 3.094, 12.819], [3.295, 6.51, 19.203], [7.931, 2.223, 14.329], [4.63, 3.656, 14.031], [3.606, 9.913, 18.912]]}, "notes_on_the_results": {"known_limit": "Where our DFT code holds a lanthanide's 4f shell in the core, it uses pslibrary's PAW files with an added f projector. That projector was set by agreement with VASP, so a repeat in VASP isn't wholly independent. "}, "run_times": ["melt and quench of 2 cells with the learned potential PET-MAD, 64 runs (164 atoms): 3,313 to 5,301 s each on 4 vCPUs (AMD EPYC, Intel Xeon).", "r²SCAN relaxation in our DFT code, 128 runs (164 atoms): 157 to 1,051 s each on 16 vCPUs (AMD EPYC, Intel Xeon).", "HSE06 single point in our DFT code, 4 runs (164 atoms): 526 to 1,251 s each on 16 vCPUs (AMD EPYC, Intel Xeon)."]}